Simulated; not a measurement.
{"formula": "CrFeRuSi", "space_group": "F-43m", "property": "magnetocrystalline anisotropy and orbital moments", "method": {"name": "r²SCAN with spin–orbit coupling, by second variation with a local stand-in for r²SCAN's exchange–correlation kernel in the spins' response", "program": "dft", "known_error": "Our tests hardly cover such a crystal, and so don't give its error."}, "notes": ["These values belong to the calculated collinear order, which may well not be the real one, and another order would have others.", "Orbital moments are means over a site's atoms, within atomic spheres, in second variation, and positive where parallel to the atom's spin.", "The finest k-mesh has 1,568 points, with 63 empty bands and a smearing of 0.05 eV.", "The anisotropy is for 0 K, and includes the dipolar energy. We haven't tested the orbital moments against measurements.", "The remaining notes are on the crystal's structure and ground state.", "r²SCAN puts the magnetic metals Cr, Fe and Co too low in energy beside many of their compounds, so one that has been made can seem unstable, most of all where that element is among its competing phases.", "In an intermetallic compound, boride, carbide or silicide of a transition metal, the gap in r²SCAN can be too wide as well as too narrow.", "r²SCAN can choose the wrong magnetic order, or give one to a crystal that really has none."], "caution": "Some of these results are doubtful; see the notes after them.", "values": {"anisotropy_constant_MJ_per_m3": -0.54, "anisotropy_energy_meV_per_magnetic_atom": -0.08, "easy_plane_at_right_angles_to": "[1 −1 1]", "direction_is_clear_of_the_known_error": null, "orbital_moments_μB": {"spins along [1 −1 1]": {"Cr": -0.012, "Fe": 0.013, "Ru": 0.002}, "spins along [110]": {"Cr": -0.013, "Fe": 0.003, "Ru": 0.002}}}, "structure": {"cell": {"a": 5.739}, "sites": [["Cr", "4a", 0, 0, 0], ["Fe", "4c", 0.25, 0.25, 0.25], ["Ru", "4d", 0.75, 0.75, 0.75], ["Si", "4b", 0.5, 0.5, 0.5]], "relaxed_in": "r²SCAN", "starting_structure": "a calculated one from the Open Quantum Materials Database"}, "ground_state": {"method": "r²SCAN", "program": "dft", "energy_above_hull_meV_per_atom": 99, "magnetic_order": "antiferromagnetic"}, "notes_on_the_results": {"notes": ["In the calculated order, spins are opposed in 1/4 of the Cr–Fe pairs at 2.48 Å. The real crystal's pattern can be another.", "These values may be far off, even in sign, since it is an insulator whose Cr has 2 of one spin's d orbitals, and none of the other's, over 80% full.", "Spin–orbit coupling is added to the collinear state by second variation. In r²SCAN the spin moments within atomic spheres are Cr ±2.06, Fe ±0.50, Ru ±0.05 μB. The magnetic atoms are taken to be those of Cr and Fe. Without spin–orbit coupling, and on a rough k-mesh, the gap is about 0.4 eV.", "The spins come out lying in the plane at right angles to [1 −1 1]. Along [1 −1 1] they cost 0.080 meV per magnetic atom more, so K = −0.54 MJ/m³. In our tests on insulators semilocal functionals have missed by as much as this K, so which direction is easiest is in some doubt. The order has less symmetry than the crystal, and this is for the domain whose spins are reversed by the shortest step along [101] and kept by that along [011].", "In meV per magnetic atom, the energy along [110] less that along [1 −1 1] is made of −0.049 from spin–orbit coupling in second variation and −0.031 from the dipolar fields of every atom's moment, an anion's too (without a sample's shape). Half the change in each element's spin–orbit energy is Cr −0.024, Fe +0.029, Ru −0.051, Si −0.001. That splits what two elements cause together equally between them, and would add up to the first part if second order were exact.", "The DFT code's own check of how the spins respond is poor here, so second variation may be far off a self-consistent result."]}, "run_times": {"this_property": ["r²SCAN single point with force-theorem magnetic anisotropy (8 atoms, 196 k-points, spin-polarised): 34 s on 4 vCPUs (AMD EPYC).", "r²SCAN single point with force-theorem magnetic anisotropy (8 atoms, 196 k-points, 1,568-point k-mesh for the non-self-consistent bands, spin-polarised): 59 s on 16 vCPUs (Intel Xeon).", "pymatgen, Ewald sums of magnetic dipoles: 2 s on 4 vCPUs (Intel Xeon).", "Together these used 18 vCPU-minutes."]}}